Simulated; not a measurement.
{"formula": "SrAgSb", "space_group": "P6_3/mmc", "property": "effective masses", "method": {"name": "r²SCAN+rVV10 without spin–orbit coupling or phonons, as the bare bands' conductivity masses, averaged over each edge's carriers at 300 K", "program": "The DFT code and BoltzTraP2 26.3.1", "known_error": "In our tests against HSE06 with spin–orbit coupling, r²SCAN's mean masses were 8% off for the electrons of 12 semiconductors and 13% off for the holes of nine, which were mostly too light."}, "notes": ["A carrier's mass is the harmonic mean over directions.", "The distance to the next band is the least at one k-point, among the states within 0.1 eV of the edge.", "Spin–orbit coupling on its heavy atoms can change the masses markedly.", "Spin–orbit coupling splits a degenerate valence top, and can make the holes' density-of-states mass lighter.", "The remaining notes are on the crystal's structure and ground state.", "With spin–orbit coupling a gap in r²SCAN+rVV10 is usually too narrow, so it needn't be nearer the real one than the gap without."], "caution": "The crystal's structure or ground state is in some doubt; see the notes after the results.", "values": {"electron_mass_mₑ": 0.28, "electron_masses_by_direction_mₑ": {"in the ab plane": 0.2, "along c": 1.1}, "electron_density_of_states_mass_mₑ": 1.0, "effective_density_of_conduction_states_at_300_K_per_cm3": 2.5e+19, "conduction_bottom_at": "M", "distance_to_the_next_conduction_band_eV": 0.37, "hole_mass_mₑ": 0.15, "hole_masses_by_direction_mₑ": {"in the ab plane": 0.11, "along c": 0.59}, "hole_density_of_states_mass_mₑ": 0.28, "effective_density_of_valence_states_at_300_K_per_cm3": 3.8e+18, "valence_top_at": "Γ", "distance_to_the_next_valence_band_eV": 0.0}, "structure": {"cell": {"a": 4.762, "c": 8.562}, "sites": [["Sr", "2a", 0, 0, 0], ["Ag", "2c", "1/3", "2/3", 0.25], ["Sb", "2d", "1/3", "2/3", 0.75]], "relaxed_in": "r²SCAN+rVV10", "starting_structure": "a calculated one from the Open Quantum Materials Database"}, "ground_state": {"method": "r²SCAN+rVV10", "program": "dft", "energy_above_hull_meV_per_atom": 0, "magnetic_order": "none"}, "notes_on_the_results": {"notes": ["Two bands meet at the valence top, to within 5 meV.", "The remaining notes are on the crystal's structure and ground state.", "The crystal's relaxation began in space group P6_3mc with 6 atoms in the primitive cell, and ended within 0.03 Å of the higher symmetry of space group P6_3/mmc.", "Learned potentials relaxed some other structures of this formula and put them higher, and DFT didn't calculate them, so one may still be lower.", "In r²SCAN+rVV10, a gap as narrow as this crystal's is often half the real one, or less."]}, "run_times": {"this_property": ["r²SCAN+rVV10 single point with band energies, 2 runs (6 atoms, 196 k-points): 14 s (bands at 36 k-points) and 15 s (bands at 136 k-points) on 4 vCPUs (AMD EPYC).", "r²SCAN+rVV10 single point with band energies, 4 runs (6 atoms, 196 k-points): from 8 s (bands at 221 k-points) to 11 s (bands at 320 k-points) on 16 vCPUs (AMD EPYC), summing to 36 s.", "BoltzTraP2, band interpolation and Boltzmann transport (6 atoms, 4 bands, 598 irreducible k-points): 29 s on 4 vCPUs (AMD EPYC).", "Together these used 13 vCPU-minutes."]}}